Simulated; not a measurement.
{"formula": "CsNdCdTe3", "space_group": "Cmcm", "property": "band gap under pressure", "method": {"name": "r²SCAN+rVV10, from cells of slightly less and more volume with the shape and atoms relaxed, at 0 K", "program": "our DFT code", "known_error": "In our tests of r²SCAN on nine mostly stiff crystals without moments, the gap's dE/d ln V was on average 1.0 eV from the measured one and its dE/dP 7 meV per GPa, though a soft crystal's error per GPa can be many times that; none of those tests used our PAW files with 4f in the core."}, "notes": ["With 4f held in the core, the band edges are those of the other electrons, and the real crystal may have a 4f level between them.", "The slopes leave out spin–orbit coupling, which can change them.", "The remaining notes are on the crystal's structure and ground state.", "Nd is calculated as trivalent, with its 4f electrons held in the core, so their moment and levels are left out. Its PAW file is pslibrary's, regenerated with an added f projector that was set by agreement with VASP.", "The gap in r²SCAN+rVV10 is typically 20 to 30% too narrow, by our tests.", "With spin–orbit coupling a gap in r²SCAN+rVV10 is usually too narrow, so it needn't be nearer the real one than the gap without.", "The ground state's values with spin–orbit coupling are our DFT code's without it, plus the changes that VASP finds in r²SCAN, since our DFT code can't add it with our PAW files that hold 4f electrons in the core."], "caution": "Some of these results are doubtful; see the notes after them.", "values": {"gap_slope_with_pressure_meV_per_GPa": -112, "gap_slope_with_log_volume_eV": 2.16, "least_direct_gap_slope_with_log_volume_eV": 1.0, "hydrostatic_bulk_modulus_GPa": 19.4}, "structure": {"cell": {"a": 4.584, "b": 16.707, "c": 12.011}, "sites": [["Cs", "4c", 0, 0.2526, 0.25], ["Nd", "4a", 0, 0, 0], ["Cd", "4c", 0, 0.5399, 0.25], ["Te", "4c", 0, 0.9349, 0.25], ["Te", "8f", 0, 0.372, 0.5514]], "relaxed_in": "r²SCAN+rVV10", "starting_structure": "a measured one from the Crystallography Open Database"}, "ground_state": {"method": "r²SCAN+rVV10", "program": "our DFT code", "energy_above_hull_meV_per_atom": 0, "band_gap_eV": 1.76, "band_gap_with_spin_orbit_eV": 1.52, "magnetic_order_without_4f_moments": "none"}, "notes_on_the_results": {"notes": ["With 2% less and more volume (steps of 0.02 in ln V), and the shape and atoms relaxed, the pressure changes by +0.41 and −0.36 GPa, which is a bulk modulus of 19.4 GPa. Each 1% of volume changes a by 0.20%, b by 0.60% and c by 0.20%.", "The r²SCAN+rVV10 gap changes by −45 meV when squeezed and by +42 meV when stretched, so dE/d ln V is 2.16 eV and dE/dP is −111.5 meV per GPa.", "The least direct gap changes by −21 meV when squeezed and by +19 meV when stretched, so its dE/d ln V is 1.00 eV and its dE/dP is −51.6 meV per GPa.", "A slope of under 1 eV in the volume is within the method's error, so even its sign is unsure.", "The remaining notes are on the crystal's structure and ground state.", "The ground state's band edges weren't searched for again with spin–orbit coupling, so its gap with that may be too wide."]}, "run_times": {"this_property": ["Our DFT code, r²SCAN+rVV10 relaxation in a fixed cell, 6 runs (12 atoms, 96 k-points): from 14 s (1 step) to 35 s (5 steps) on 16 vCPUs (AMD EPYC), summing to 2.4 min.", "Our DFT code, r²SCAN+rVV10 single point with band energies, 3 runs (12 atoms, 24 k-points, bands at 21 k-points): 22 to 23 s each on 4 vCPUs (AMD EPYC), summing to 68 s.", "Together these used 43 vCPU-minutes."]}}